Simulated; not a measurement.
{"formula": "LaPdSi3", "space_group": "P2/m", "property": "electric field gradients and quadrupole couplings", "method": {"name": "r²SCAN", "program": "our DFT code", "known_error": "In our tests on 74 crystals, 83 quadrupole couplings of various elements lay typically 10% from the measured ones, and within 25% four times in five, though small ones can be far off."}, "notes": ["The gradients are for atoms at rest. Vzz is the tensor's principal value of largest size. A coupling is the size of eQVzz/h, for the isotope's tabulated quadrupole moment Q (Stone, IAEA, INDC(NDS)-0833, 2021). A site's number counts its element's sites in the structure's order.", "The gradient at Pd is what is left of large parts that cancel. In our repeats of gradients over 0.3 × 10²¹ V/m² that passed our other checks, our DFT code's and VASP's sizes differed by over a quarter at 3 of 36 sites of Pd and 12 of 55 of Pt."], "caution": "Some of these results are doubtful; see the notes after them.", "values": {"sites": {"La": {"Vzz_1e21_V_per_m2": 2.32, "asymmetry": 0.98, "isotope": "139La", "quadrupole_coupling_size_MHz": 11.6, "highest_NQR_line_MHz": 2.22}, "Pd": {"Vzz_1e21_V_per_m2": -4.84, "asymmetry": 0.29, "isotope": "105Pd", "quadrupole_coupling_size_MHz": 77.3, "highest_NQR_line_MHz": 22.8}, "Si1": {"Vzz_1e21_V_per_m2": -3.79, "asymmetry": 0.52}, "Si2": {"Vzz_1e21_V_per_m2": -4.24, "asymmetry": 0.99}, "Si3": {"Vzz_1e21_V_per_m2": 3.14, "asymmetry": 0.13}}}, "structure": {"cell": {"a": 4.191, "b": 4.193, "c": 11.218, "beta": 100.68}, "sites": [["La", "2m", 0.1694, 0, 0.3357], ["Pd", "2n", 0.4179, 0.5, 0.7841], ["Si", "2m", 0.3753, 0, 0.8968], ["Si", "2n", 0.033, 0.5, 0.1057], ["Si", "2n", 0.2793, 0.5, 0.5591]], "relaxed_in": "r²SCAN", "starting_structure": "a calculated one from the Alexandria database"}, "ground_state": {"method": "r²SCAN", "program": "our DFT code", "energy_above_hull_meV_per_atom": 64, "magnetic_order": "none"}, "notes_on_the_results": {"notes": ["At Pd, Si1, Si2 and Si3, a coarser mesh of k-points may change the gradient by up to a quarter, or by 0.04 × 10²¹ V/m² where it is small.", "Where the asymmetry is near 1, Vzz's sign and axis say little.", "The remaining notes are on the crystal's structure and ground state.", "Another structure of this formula, one from OQMD in space group I4mm, lies 58 meV per atom below the crystal."]}, "run_times": {"this_property": ["Our DFT code, r²SCAN single point with electric field gradients, 2 runs (10 atoms): 26 s (1,040 k-points) and 45 s (2,112 k-points) on 16 vCPUs (Intel Xeon)."]}}